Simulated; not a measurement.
{"material": "Si₀.₄₃₇₅Ge₀.₅₆₂₅/Si on Si(110)", "family": "junctions of silicon, germanium and tin", "design": {"substrate": "Si", "face": "110", "first": "Si0.4375Ge0.5625", "second": "Si"}, "junction": "Si₀.₄₃₇₅Ge₀.₅₆₂₅/Si on Si(110)", "substrate": "Si", "face": "110", "method": "VASP. Each layer is strained to the substrate's lattice and relaxed in r²SCAN+rVV10. Its band edges are HSE06's, plus the shift that spin–orbit coupling gives the valence edge in r²SCAN. A superlattice of the two, relaxed in r²SCAN, lines them up. An alloy's conduction edge is the centre of its lowest unfolded valley. Its valence edge comes from the centre of its cell's three top levels, split again by the standard three-band formula, with its parents' calculated splitting under this strain and the cell's own strength of spin–orbit coupling.", "check_against_measurements": {"summary": "Against 19 measured junctions on (001), the barrier for holes missed by 0.10 eV on average, which passed narrowly. Most were measured by only one laboratory each, 17 have pure silicon as one side, and only three differ in tin, by up to 10%. The four barriers for electrons all join silicon to alloys with at most 35% germanium, so those in germanium-rich or tin alloys are unchecked, as are junctions of germanium with its tin alloys, the (110) face and the gaps.", "properties": {"barrier for holes": {"bar": "met", "least_change_taken_as_resolved": "0.2 eV"}, "barrier for electrons": {"bar": "missed, with only four measured junctions against the six needed, though those were 0.05 eV off on average", "least_change_taken_as_resolved": "0.2 eV"}}}, "limits": "The atoms are at rest and the interfaces abrupt. Each layer is taken as coherent and uniform, whether or not it could be grown so. This method's gaps are mostly too small, by up to about 0.3 eV in cubic III–V compounds, 0.5 in cubic II–VI ones and 0.9 in ZnO, so it can close a narrow gap that is really open. Against the centre of the top levels in cells of 256 atoms, in r²SCAN without spin–orbit coupling, an alloy's valence edge was mostly within 0.04 eV, but up to 0.12 too low in alloys of very unlike anions, whose highest, partly localised level lay up to 0.18 above it. The small cell also mixes the valleys, so the conduction edge can lie 0.3 eV above the cell's lowest level, and is then uncertain by about 0.1.", "definition": "A barrier is the step in energy that a carrier meets in passing from the first layer into the second, as the mean of the superlattice's two interfaces. For electrons it is the second layer's conduction edge less the first's, and for holes the first layer's valence edge less the second's.", "barriers_eV": {"HSE06": {"electrons": -0.123, "holes": 0.576}, "HSE06 with spin–orbit coupling": {"electrons": -0.123, "holes": 0.606}}, "alignment_as_calculated": "of type II, with electrons in the second layer and holes in the first, whose edges lie 0.52 eV apart, though its smaller barrier is near enough to zero for the method's error to change the type", "first_layer": {"material": "Si0.4375Ge0.5625", "cell": "one special quasirandom structure of 32 atoms", "unstrained_a_by_Vegards_law_A": 5.555, "mean_strain_in_plane_percent": -2.21, "strain_along_growth_axis_percent": 0.9, "mean_tensile_stress_in_plane_GPa": -4.3, "mean_bond_lengths_A": {"Ge–Ge": 2.412, "Si–Ge": 2.373, "Si–Si": 2.333}, "band_gap_eV": {"HSE06": 0.686, "HSE06 with spin–orbit coupling": 0.64}, "HSE06_valleys_above_conduction_edge_eV": {"Δ": [0.25, 0.25, 0.0], "X": [0.36, 0.37, 0.01], "L": [0.91, 0.91, 0.51, 0.5], "Γ": [1.67]}, "splitting_of_top_two_valence_bands_from_its_parents_under_this_strain_eV": 0.107, "small_cells_own_highest_level_above_the_valence_edge_eV": -0.006, "structure_before_relaxing": {"cell_A": [[7.682, 0.0, 0.0], [0.0, 10.864, 0.0], [0.0, 0.0, 7.962]], "symbols": ["Si", "Ge", "Ge", "Si", "Ge", "Si", "Ge", "Si", "Si", "Si", "Ge", "Si", "Ge", "Si", "Ge", "Ge", "Ge", "Ge", "Si", "Si", "Ge", "Ge", "Si", "Ge", "Ge", "Ge", "Si", "Ge", "Ge", "Si", "Si", "Ge"], "positions_A": [[0.0, 0.0, 0.995], [0.0, 1.358, 2.986], [1.92, 2.716, 2.986], [1.92, 4.074, 0.995], [0.0, 0.0, 4.976], [0.0, 1.358, 6.967], [1.92, 2.716, 6.967], [1.92, 4.074, 4.976], [0.0, 5.432, 0.995], [0.0, 6.79, 2.986], [1.92, 8.148, 2.986], [1.92, 9.506, 0.995], [0.0, 5.432, 4.976], [0.0, 6.79, 6.967], [1.92, 8.148, 6.967], [1.92, 9.506, 4.976], [3.841, 0.0, 0.995], [3.841, 1.358, 2.986], [5.762, 2.716, 2.986], [5.762, 4.074, 0.995], [3.841, 0.0, 4.976], [3.841, 1.358, 6.967], [5.762, 2.716, 6.967], [5.762, 4.074, 4.976], [3.841, 5.432, 0.995], [3.841, 6.79, 2.986], [5.762, 8.148, 2.986], [5.762, 9.506, 0.995], [3.841, 5.432, 4.976], [3.841, 6.79, 6.967], [5.762, 8.148, 6.967], [5.762, 9.506, 4.976]]}, "structure_after_relaxing": {"cell_A": [[7.682, 0.0, 0.0], [0.0, 10.864, 0.0], [0.0, 0.0, 7.927]], "symbols": ["Si", "Ge", "Ge", "Si", "Ge", "Si", "Ge", "Si", "Si", "Si", "Ge", "Si", "Ge", "Si", "Ge", "Ge", "Ge", "Ge", "Si", "Si", "Ge", "Ge", "Si", "Ge", "Ge", "Ge", "Si", "Ge", "Ge", "Si", "Si", "Ge"], "positions_A": [[0.013, 0.011, 0.962], [-0.019, 1.349, 2.938], [1.913, 2.786, 2.967], [1.89, 4.106, 0.984], [-0.017, 0.04, 4.984], [-0.021, 1.352, 6.968], [1.881, 2.757, 6.943], [1.907, 4.084, 4.963], [-0.014, 5.443, 0.99], [-0.023, 6.761, 2.94], [1.88, 8.163, 2.933], [1.89, 9.517, 0.981], [0.012, 5.475, 4.954], [-0.021, 6.761, 6.967], [1.913, 8.133, 6.974], [1.908, 9.488, 4.961], [3.828, -0.014, 0.99], [3.863, 1.38, 2.961], [5.773, 2.751, 2.937], [5.794, 4.053, 0.985], [3.858, 0.011, 4.954], [3.862, 1.38, 6.947], [5.797, 2.728, 6.972], [5.775, 4.023, 4.96], [3.856, 5.416, 0.961], [3.859, 6.787, 2.962], [5.795, 8.132, 2.964], [5.796, 9.46, 0.984], [3.828, 5.444, 4.985], [3.862, 6.787, 6.949], [5.77, 8.107, 6.944], [5.775, 9.43, 4.96]]}}, "second_layer": {"material": "Si", "cell": "four atoms", "unstrained_a_by_Vegards_law_A": 5.432, "mean_strain_in_plane_percent": 0.0, "strain_along_growth_axis_percent": -0.0, "mean_tensile_stress_in_plane_GPa": 0.0, "mean_bond_lengths_A": {"Si–Si": 2.352}, "band_gap_eV": {"HSE06": 1.138, "HSE06 with spin–orbit coupling": 1.123}, "HSE06_valleys_above_conduction_edge_eV": {"Δ": [-0.0, -0.0, 0.0], "X": [0.15, 0.15, 0.15], "L": [1.1, 1.1, 1.1, 1.1], "Γ": [2.18]}, "r2SCAN_splitting_of_top_two_valence_bands_eV": 0.0, "structure_before_relaxing": {"cell_A": [[3.841, 0.0, 0.0], [0.0, 5.432, 0.0], [0.0, 0.0, 3.841]], "symbols": ["Si", "Si", "Si", "Si"], "positions_A": [[0.0, 0.0, 0.96], [0.0, 1.358, 2.881], [1.92, 2.716, 2.881], [1.92, 4.074, 0.96]]}, "structure_after_relaxing": {"cell_A": [[3.841, 0.0, 0.0], [0.0, 5.432, 0.0], [0.0, 0.0, 3.841]], "symbols": ["Si", "Si", "Si", "Si"], "positions_A": [[0.0, 0.0, 0.96], [0.0, 1.358, 2.881], [1.92, 2.716, 2.881], [1.92, 4.074, 0.96]]}}, "superlattice_before_relaxing": {"cell_A": [[7.682, 0.0, 0.0], [0.0, 10.864, 0.0], [0.0, 0.0, 31.217]], "symbols": ["Si", "Ge", "Ge", "Si", "Ge", "Si", "Ge", "Si", "Si", "Si", "Ge", "Si", "Ge", "Si", "Ge", "Ge", "Ge", "Ge", "Si", "Si", "Ge", "Ge", "Si", "Ge", "Ge", "Ge", "Si", "Ge", "Ge", "Si", "Si", "Ge", "Si", "Ge", "Ge", "Si", "Ge", "Si", "Ge", "Si", "Si", "Si", "Ge", "Si", "Ge", "Si", "Ge", "Ge", "Ge", "Ge", "Si", "Si", "Ge", "Ge", "Si", "Ge", "Ge", "Ge", "Si", "Ge", "Ge", "Si", "Si", "Ge", "Si", "Si", "Si", "Si", "Si", "Si", "Si", "Si", "Si", "Si", "Si", "Si", "Si", "Si", "Si", "Si", "Si", "Si", "Si", "Si", "Si", "Si", "Si", "Si", "Si", "Si", "Si", "Si", "Si", "Si", "Si", "Si", "Si", "Si", "Si", "Si", "Si", "Si", "Si", "Si", "Si", "Si", "Si", "Si", "Si", "Si", "Si", "Si", "Si", "Si", "Si", "Si", "Si", "Si", "Si", "Si", "Si", "Si", "Si", "Si", "Si", "Si", "Si", "Si"], "positions_A": [[0.013, 0.011, 0.962], [7.663, 1.349, 2.938], [1.913, 2.786, 2.967], [1.89, 4.106, 0.984], [7.665, 0.04, 4.984], [7.661, 1.352, 6.968], [1.881, 2.757, 6.943], [1.907, 4.084, 4.963], [7.668, 5.443, 0.99], [7.659, 6.761, 2.94], [1.88, 8.163, 2.933], [1.89, 9.517, 0.981], [0.012, 5.475, 4.954], [7.661, 6.761, 6.967], [1.913, 8.133, 6.974], [1.908, 9.488, 4.961], [3.828, 10.85, 0.99], [3.863, 1.38, 2.961], [5.773, 2.751, 2.937], [5.794, 4.053, 0.985], [3.858, 0.011, 4.954], [3.862, 1.38, 6.947], [5.797, 2.728, 6.972], [5.775, 4.023, 4.96], [3.856, 5.416, 0.961], [3.859, 6.787, 2.962], [5.795, 8.132, 2.964], [5.796, 9.46, 0.984], [3.828, 5.444, 4.985], [3.862, 6.787, 6.949], [5.77, 8.107, 6.944], [5.775, 9.43, 4.96], [0.013, 0.011, 8.888], [7.663, 1.349, 10.865], [1.913, 2.786, 10.894], [1.89, 4.106, 8.91], [7.665, 0.04, 12.91], [7.661, 1.352, 14.895], [1.881, 2.757, 14.869], [1.907, 4.084, 12.889], [7.668, 5.443, 8.916], [7.659, 6.761, 10.867], [1.88, 8.163, 10.86], [1.89, 9.517, 8.908], [0.012, 5.475, 12.88], [7.661, 6.761, 14.893], [1.913, 8.133, 14.9], [1.908, 9.488, 12.888], [3.828, 10.85, 8.917], [3.863, 1.38, 10.887], [5.773, 2.751, 10.864], [5.794, 4.053, 8.912], [3.858, 0.011, 12.88], [3.862, 1.38, 14.873], [5.797, 2.728, 14.899], [5.775, 4.023, 12.887], [3.856, 5.416, 8.888], [3.859, 6.787, 10.888], [5.795, 8.132, 10.89], [5.796, 9.46, 8.91], [3.828, 5.444, 12.912], [3.862, 6.787, 14.875], [5.77, 8.107, 14.871], [5.775, 9.43, 12.887], [0.0, 0.0, 16.813], [0.0, 1.358, 18.734], [1.92, 2.716, 18.734], [1.92, 4.074, 16.813], [0.0, 0.0, 20.654], [0.0, 1.358, 22.575], [1.92, 2.716, 22.575], [1.92, 4.074, 20.654], [0.0, 0.0, 24.495], [0.0, 1.358, 26.416], [1.92, 2.716, 26.416], [1.92, 4.074, 24.495], [0.0, 0.0, 28.336], [0.0, 1.358, 30.257], [1.92, 2.716, 30.257], [1.92, 4.074, 28.336], [0.0, 5.432, 16.813], [0.0, 6.79, 18.734], [1.92, 8.148, 18.734], [1.92, 9.506, 16.813], [0.0, 5.432, 20.654], [0.0, 6.79, 22.575], [1.92, 8.148, 22.575], [1.92, 9.506, 20.654], [0.0, 5.432, 24.495], [0.0, 6.79, 26.416], [1.92, 8.148, 26.416], [1.92, 9.506, 24.495], [0.0, 5.432, 28.336], [0.0, 6.79, 30.257], [1.92, 8.148, 30.257], [1.92, 9.506, 28.336], [3.841, 0.0, 16.813], [3.841, 1.358, 18.734], [5.762, 2.716, 18.734], [5.762, 4.074, 16.813], [3.841, 0.0, 20.654], [3.841, 1.358, 22.575], [5.762, 2.716, 22.575], [5.762, 4.074, 20.654], [3.841, 0.0, 24.495], [3.841, 1.358, 26.416], [5.762, 2.716, 26.416], [5.762, 4.074, 24.495], [3.841, 0.0, 28.336], [3.841, 1.358, 30.257], [5.762, 2.716, 30.257], [5.762, 4.074, 28.336], [3.841, 5.432, 16.813], [3.841, 6.79, 18.734], [5.762, 8.148, 18.734], [5.762, 9.506, 16.813], [3.841, 5.432, 20.654], [3.841, 6.79, 22.575], [5.762, 8.148, 22.575], [5.762, 9.506, 20.654], [3.841, 5.432, 24.495], [3.841, 6.79, 26.416], [5.762, 8.148, 26.416], [5.762, 9.506, 24.495], [3.841, 5.432, 28.336], [3.841, 6.79, 30.257], [5.762, 8.148, 30.257], [5.762, 9.506, 28.336]]}, "superlattice_after_relaxing": {"cell_A": [[7.682, 0.0, 0.0], [0.0, 10.864, 0.0], [0.0, 0.0, 31.217]], "symbols": ["Si", "Ge", "Ge", "Si", "Ge", "Si", "Ge", "Si", "Si", "Si", "Ge", "Si", "Ge", "Si", "Ge", "Ge", "Ge", "Ge", "Si", "Si", "Ge", "Ge", "Si", "Ge", "Ge", "Ge", "Si", "Ge", "Ge", "Si", "Si", "Ge", "Si", "Ge", "Ge", "Si", "Ge", "Si", "Ge", "Si", "Si", "Si", "Ge", "Si", "Ge", "Si", "Ge", "Ge", "Ge", "Ge", "Si", "Si", "Ge", "Ge", "Si", "Ge", "Ge", "Ge", "Si", "Ge", "Ge", "Si", "Si", "Ge", "Si", "Si", "Si", "Si", "Si", "Si", "Si", "Si", "Si", "Si", "Si", "Si", "Si", "Si", "Si", "Si", "Si", "Si", "Si", "Si", "Si", "Si", "Si", "Si", "Si", "Si", "Si", "Si", "Si", "Si", "Si", "Si", "Si", "Si", "Si", "Si", "Si", "Si", "Si", "Si", "Si", "Si", "Si", "Si", "Si", "Si", "Si", "Si", "Si", "Si", "Si", "Si", "Si", "Si", "Si", "Si", "Si", "Si", "Si", "Si", "Si", "Si", "Si", "Si"], "positions_A": [[0.02, 0.011, 0.955], [7.665, 1.346, 2.934], [1.913, 2.787, 2.963], [1.891, 4.08, 0.96], [7.663, 0.038, 4.981], [7.66, 1.348, 6.967], [1.88, 2.755, 6.939], [1.906, 4.084, 4.959], [7.674, 5.439, 0.979], [7.661, 6.756, 2.931], [1.88, 8.163, 2.917], [1.893, 9.5, 0.946], [0.011, 5.476, 4.95], [7.66, 6.76, 6.965], [1.913, 8.131, 6.968], [1.907, 9.485, 4.951], [3.823, 10.869, 0.95], [3.862, 1.377, 2.945], [5.773, 2.752, 2.932], [5.79, 4.052, 0.98], [3.859, 0.008, 4.942], [3.862, 1.376, 6.941], [5.798, 2.726, 6.97], [5.776, 4.02, 4.958], [3.848, 5.419, 0.946], [3.857, 6.782, 2.953], [5.795, 8.13, 2.955], [5.793, 9.47, 0.981], [3.829, 5.443, 4.982], [3.863, 6.784, 6.948], [5.769, 8.105, 6.945], [5.775, 9.423, 4.957], [0.013, 0.009, 8.888], [7.663, 1.346, 10.866], [1.911, 2.788, 10.894], [1.889, 4.104, 8.908], [7.662, 0.041, 12.917], [7.658, 1.354, 14.903], [1.891, 2.749, 14.867], [1.908, 4.084, 12.892], [7.667, 5.441, 8.913], [7.659, 6.756, 10.865], [1.877, 8.161, 10.861], [1.888, 9.513, 8.906], [0.009, 5.479, 12.885], [7.659, 6.774, 14.896], [1.922, 8.134, 14.909], [1.908, 9.486, 12.892], [3.827, 10.849, 8.917], [3.863, 1.381, 10.892], [5.774, 2.751, 10.859], [5.794, 4.051, 8.908], [3.86, 0.008, 12.887], [3.864, 1.35, 14.904], [5.786, 2.727, 14.895], [5.774, 4.018, 12.883], [3.855, 5.415, 8.89], [3.859, 6.786, 10.895], [5.797, 8.129, 10.893], [5.796, 9.458, 8.912], [3.831, 5.445, 12.924], [3.865, 6.77, 14.908], [5.761, 8.128, 14.902], [5.774, 9.422, 12.894], [-0.006, -0.001, 16.82], [-0.002, 1.361, 18.737], [1.92, 2.715, 18.735], [1.918, 4.099, 16.835], [0.001, 0.002, 20.657], [0.0, 1.361, 22.577], [1.92, 2.718, 22.579], [1.921, 4.074, 20.656], [-0.0, 0.002, 24.496], [0.0, 1.361, 26.414], [1.922, 2.715, 26.415], [1.92, 4.077, 24.498], [0.002, 0.0, 28.331], [0.002, 1.356, 30.25], [1.911, 2.723, 30.258], [1.919, 4.075, 28.334], [-0.006, 5.436, 16.823], [-0.002, 6.795, 18.741], [1.919, 8.147, 18.749], [1.917, 9.522, 16.849], [0.001, 5.431, 20.657], [0.0, 6.791, 22.577], [1.92, 8.148, 22.581], [1.921, 9.508, 20.665], [-0.0, 5.435, 24.499], [0.0, 6.795, 26.419], [1.922, 8.15, 26.416], [1.921, 9.508, 24.498], [0.003, 5.428, 28.333], [0.001, 6.778, 30.256], [1.911, 8.146, 30.249], [1.92, 9.509, 28.334], [3.846, -0.019, 16.851], [3.843, 1.361, 18.748], [5.762, 2.716, 18.738], [5.766, 4.075, 16.818], [3.84, 0.003, 20.665], [3.841, 1.362, 22.58], [5.762, 2.718, 22.578], [5.762, 4.076, 20.657], [3.842, 0.0, 24.495], [3.842, 1.358, 26.411], [5.761, 2.717, 26.421], [5.762, 4.076, 24.5], [3.84, 0.005, 28.331], [3.84, 1.387, 30.23], [5.772, 2.716, 30.262], [5.763, 4.078, 28.342], [3.848, 5.428, 16.827], [3.843, 6.794, 18.74], [5.763, 8.149, 18.742], [5.764, 9.496, 16.817], [3.841, 5.433, 20.656], [3.841, 6.792, 22.574], [5.762, 8.149, 22.574], [5.761, 9.511, 20.658], [3.842, 5.433, 24.492], [3.842, 6.791, 26.409], [5.761, 8.151, 26.414], [5.762, 9.507, 24.493], [3.839, 5.431, 28.326], [3.84, 6.808, 30.225], [5.77, 8.128, 30.227], [5.763, 9.513, 28.331]]}, "run_times": ["r²SCAN+rVV10 relaxation of a strained layer in VASP, 2 runs (4 to 32 atoms): 40 to 1,487 s each on 16 vCPUs (AMD EPYC, Intel Xeon).", "r²SCAN and HSE06 levels of a strained layer in VASP, 2 runs (4 to 32 atoms): 31 to 2,183 s each on 16 vCPUs (AMD EPYC, Intel Xeon).", "r²SCAN levels of a strained layer, without and with spin–orbit coupling, in VASP, 2 runs (4 to 32 atoms): 21 to 591 s each on 16 vCPUs (AMD EPYC, Intel Xeon).", "r²SCAN relaxation of the superlattice in VASP (128 atoms): 784 s on 60 vCPUs (AMD EPYC)."]}